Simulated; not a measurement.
{"formula": "Ba3Pt4Zn2In2", "space_group": "P-3m1", "property": "relaxed structure and formation energy", "method": {"name": "r²SCAN", "program": "our DFT code", "known_error": "On alloys and other crystals with few anions or none in our tests, it missed measured formation enthalpies by 0.05 eV per atom and volumes by 1.5% on average. Its competing phases and elements may have used any of our builds. Put on one zero, their energies agreed within 0.13 meV per atom in nine of ten, but about one magnetic run in fifty ended in another state."}, "notes": ["A learned potential took the relaxation's first steps, and DFT finished it. No distortion of lower symmetry was looked for, except any that an order of spins or orbitals brings, so the crystal may be unstable against one.", "The values with spin–orbit coupling rest on a further run, with no atom moved. All the others leave it out. In our tests on six compounds, our DFT code and VASP differed by 0.01 eV per atom on average in the coupling's effect on the formation energy.", "The hull is built from a list of measured and predicted phases of these elements, in the same method. Most of those were relaxed by a learned potential and then loosely by DFT, which in a few left the potential's cell as it was.", "In our tests the cohesive energies of 22 transition metals missed by 0.4 eV per atom on average, and a compound carries its elements' errors in proportion.", "The states at the Fermi level are averaged over about 0.1 eV.", "A label such as Ba1 counts that element's sites, in the structure's order.", "The formation energy is relative to bcc Ba, fcc Pt, hcp Zn and tetragonal In.", "Our list of phases has no other structure of this formula, so none was compared."], "values": {"formation_energy_eV_per_atom": -0.712, "energy_above_hull_meV_per_atom": 74, "cohesive_energy_eV_per_atom": 4.04, "band_gap_eV": 0.0, "states_at_fermi_level_per_eV_per_atom": 0.35, "unenhanced_sommerfeld_coefficient_mJ_per_K2_per_mol_of_atoms": 0.83, "density_g_per_cm3": 8.85, "volume_Å3_per_atom": 26.49, "magnetic_order": "none", "formation_energy_with_spin_orbit_eV_per_atom": -0.672, "band_gap_with_spin_orbit_eV": 0.0, "states_at_fermi_level_with_spin_orbit_per_eV_per_atom": 0.39, "dimensions_of_bonding": 3, "is_polar": false, "nearest_neighbours_Å": {"Pt–Zn": 2.6, "Pt–In": 2.68, "Ba–Pt": 3.31}, "neighbours": {"Ba1": "6 Pt at 3.42 Å and 6 Zn at 3.44 Å", "Ba2": "6 Pt (3 at 3.31 and 3 at 3.48 Å), 3 Zn at 3.47 Å and 3 In at 3.76 Å", "Pt1": "3 Zn at 2.60 Å and 6 Ba (3 at 3.42 and 3 at 3.48 Å)", "Pt2": "4 In (3 at 2.68 and 1 at 2.75 Å) and 3 Ba at 3.31 Å", "Zn": "3 Pt at 2.60 Å and 6 Ba (3 at 3.44 and 3 at 3.47 Å)", "In": "4 Pt (3 at 2.68 and 1 at 2.75 Å), 3 In at 3.33 Å and 3 Ba at 3.76 Å"}, "lowest_mixture_of_other_formulas": [{"formula": "BaPtIn", "space_group": "P2_13", "share_of_atoms": 0.273, "formation_energy_eV_per_atom": -0.826, "structure_is_from": "Alexandria"}, {"formula": "BaPt3Zn2", "space_group": "P6/mmm", "share_of_atoms": 0.273, "formation_energy_eV_per_atom": -0.799, "structure_is_from": "Alexandria"}, {"formula": "BaPtZn", "space_group": "P6_3/mmc", "share_of_atoms": 0.273, "formation_energy_eV_per_atom": -0.738, "structure_is_from": "OQMD"}, {"formula": "BaPtIn2", "space_group": "Cmcm", "share_of_atoms": 0.182, "formation_energy_eV_per_atom": -0.779, "structure_is_from": "the Materials Project"}], "energy_above_that_mixture_meV_per_atom": 74}, "structure": {"cell": {"a": 4.498, "c": 16.627}, "sites": [["Ba", "1a", 0, 0, 0], ["Ba", "2c", 0, 0, 0.2738], ["Pt", "2d", "1/3", "2/3", 0.1341], ["Pt", "2d", "1/3", "2/3", 0.6025], ["Zn", "2d", "1/3", "2/3", 0.8642], ["In", "2d", "1/3", "2/3", 0.4374]], "relaxed_in": "r²SCAN", "before_relaxation": {"source": "a calculated one from the Alexandria database", "space_group": "P-3m1", "cell": {"a": 4.555, "c": 16.647}, "sites": [["Ba", "1a", 0, 0, 0], ["Ba", "2c", 0, 0, 0.2727], ["Pt", "2d", "1/3", "2/3", 0.134], ["Pt", "2d", "1/3", "2/3", 0.6031], ["Zn", "2d", "1/3", "2/3", 0.8644], ["In", "2d", "1/3", "2/3", 0.4369]]}}, "notes_on_the_results": {"notes": ["No lower state came from starting with parallel spins."]}, "run_times": {"relaxation_and_ground_state": ["The learned potential PET-MAD, first guess at the structure, which DFT may not use (11 atoms): 13 s on 4 vCPUs (Intel Xeon).", "Our DFT code, r²SCAN single point, 5 runs (11 atoms): from 10 s (144 k-points, light settings) to 17 s (144 k-points, spin-polarised, light settings) on 4 vCPUs (AMD EPYC), summing to 70 s.", "Our DFT code, r²SCAN relaxation (11 atoms, 192 k-points, 5 steps): 10 s on 16 vCPUs (AMD EPYC).", "Our DFT code, r²SCAN single point with band energies (11 atoms, 225 k-points, bands at 111 k-points): 10 s on 16 vCPUs (AMD EPYC).", "Our DFT code, r²SCAN single point with density of states (11 atoms, 98 k-points, 784-point k-mesh for the density of states): 12 s on 16 vCPUs (Intel Xeon).", "Our DFT code, r²SCAN+SOC single point with density of states (11 atoms, 98 k-points, 784-point k-mesh for the density of states): 25 s on 16 vCPUs (Intel Xeon).", "Together these used 21 vCPU-minutes."]}}